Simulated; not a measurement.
{"fragment": "Si", "formula": "Si", "covered_by": "N*, 6 in the cell, or 3.9 a nm²", "face": "NbSi₂(10-12)", "about": "Part of a network of reactions for the thermal atomic layer deposition of NbSi2 on itself. The slab was cut from the crystal at rev-vdW-DF2's lattice (a = 4.810, c = 6.607 Å), and is 7.6 Å thick, with its lowest 52% of atoms held and Si outermost. In rev-vdW-DF2 it had the lowest surface energy, by only 1 to 3%, of 24 endings of 6 low-index faces that aren't polar, each in its smallest cell, at chemical potentials midway between those of the film's equilibria with its two neighbouring solids. In rev-vdW-DF2's tests of this slab with Cl, CO and an adatom, a finer k-mesh than the energies' moved an energy of adsorption by up to 0.006 eV (0.5%), a wider cell (where the site was the same) by 0.01 eV (1.0%), and more held layers by 0.03 eV (2.5%), where the percentages are of those energies' mean size.", "method": "Plane-wave PAW DFT in our DFT code. rev-vdW-DF2 made the structures and vibrations, from starts that learned potentials proposed, and r²SCAN+rVV10, optB88-vdW and RPBE are single points on those structures. optB88-vdW is close kin to rev-vdW-DF2, so their agreement shows little. RPBE has no dispersion, so it binds large fragments too weakly, to the slab and to each other. A star marks what is adsorbed. Energies are electronic, with no zero-point energy unless they say so. PET-MAD ran with D3 dispersion. The slab is Nb27Si60, with its lowest 45 atoms held, in a cell of 1.53 nm² by 22.5 Å, with a dipole correction. Its k-mesh is 2×2 shifted for structures and 3×3 shifted for energies, which are extrapolated from a Gaussian smearing of 0.2 eV. Each energy had a search for lower electronic states. rev-vdW-DF2's also tested for a magnet, and the other methods have spin only where it found one. In a bond or a structure the slab's atoms are marked (s) and the layer's (l), and z is from the slab's highest atom under the layer alone. Atoms count as bonded within 1.22 times the sum of their covalent radii plus 0.1 Å, and hollows of different stacking aren't told apart. Wavenumbers are with the slab held still, so by the reduced mass the stretch of a bond to one of its atoms is too low, by up to about half where that atom is much the lighter. The layer is held still too, so the stretch of a heavy atom's bond to one of its light atoms can be several times too low. The layer's copies are spectators, and whatever the equation names is added to them. Every structure has that same count, which stay whole on the slab but are arranged anew, and its energy is taken against the layer alone, as its own search arranged it, which needn't be the lowest way. What is added can squeeze the spectators into the rest of a small cell, which can cost more than on a wide face at this coverage. Only a metal atom that is added, bare or in a complex, may bond to spectators, and not if one of its ligands is their like. Any other bond to one counts as another species, and so as another step. Whether such a layer would form, or last at a process's temperature, isn't tested here.", "the_layer_alone_in_rev-vdW-DF2": {"copies_by_their_bonds": {"N to 2 Nb and 1 Si": 3, "N to 1 Nb and 2 Si": 2, "N to 1 Nb and 3 Si": 1}, "it_rebuilds_the_face": "It moves atoms of the slab by up to about 1.1 Å."}, "known_errors": ["Against 9 binding energies of H, O and small molecules on Ru, Rh and Ir, derived from measurements, the mean absolute error was 0.33 eV (29% of the mean size) in rev-vdW-DF2, 0.49 (43%) in r²SCAN+rVV10, 0.33 (29%) in optB88-vdW and 0.29 (25%) in RPBE. In rev-vdW-DF2, all of them were too strong. RPBE's error is mostly that of NH₃ and two alkanes, which it binds too weakly or not at all. In rev-vdW-DF2, 7 differences between them of over 0.2 eV (0.61 on average) were 25% off, and 100% had the right sign. So rev-vdW-DF2 missed our pass mark (0.2 eV and 25%, with differences under 50% off and 85% right in sign). Trends between faces are barely tested. No measured case had a halogen, a precursor or a large ligand, or was on Mo or a compound.", "No measured case had B, Si, P, a bare cluster or a C–C scission, and the error in an energy of formation grows with each atom.", "That check is of clean faces. Among spectators only two values were checked, water's binding among O on Ru and CO's barrier to burning among O on Rh (with 0.44 of a layer, against the measured 0.5), and the mean absolute error was 0.18 eV (20% of the mean size) in rev-vdW-DF2, 0.33 (37%) in r²SCAN+rVV10, 0.18 (21%) in optB88-vdW and 0.27 (30%) in RPBE. These are too few for a pass.", "A lower arrangement may exist. A fragment that is no step's reactant has seldom had such a start.", "Of 161 random states and tops on covered faces, a search twice as long from another seed found one lower by over 0.1 eV for 29 (18%), by 1.12 eV at most, and only a higher one for 25. It found one for 1 of the 2 that had none.", "In 14 random cases with no spin in the narrower cells, VASP's r²SCAN+rVV10 gave the saddles' heights over their two ends within 0.008 eV of this program's on average (1.0% of their mean size), and 0.04 eV at worst."], "search": "The learned potential PET-MAD relaxed 118 starts, and then 64 changes to the lowest. Some were set aside, as it bonded to a spectator (15 starts); one of the slab's atoms left its site (2 starts). Another learned potential relaxed the lowest again. DFT relaxed 5 of the proposed structures.", "reaction": "SiH4(g) → Si* + 2 H2(g)", "its_energy_eV": {"covered": {"r²SCAN+rVV10": 0.15, "optB88-vdW": 0.21, "RPBE": 0.28, "signs": "agree"}, "clean": {"rev-vdW-DF2": -0.33, "r²SCAN+rVV10": -0.24, "optB88-vdW": -0.25, "RPBE": -0.14}}, "rise_from_the_clean_face_eV": {"r²SCAN+rVV10": 0.38, "optB88-vdW": 0.46, "RPBE": 0.42, "signs": "agree"}, "in_rev-vdW-DF2": {"bonded": "Si to 2 Nb and 4 Si", "bonded_on_the_clean_face": "Si to 1 Nb and 3 Si", "bonds_to_the_slab_Å": {"Si1–Si(s)": [2.32, 2.44, 2.75, 2.83], "Si1–Nb(s)": [2.96, 3.07]}, "bader_charge_e": -0.03, "work_function_eV": {"the_layer_alone": 4.76, "with_it": 4.71}, "wavenumbers_cm-1": "133 223 303", "to_the_nearest_spectators_Å": ["Si1–N(l) 3.12", "Si1–N(l) 4.27", "Si1–N(l) 4.97"], "structure_Å": "Si1 0.00 0.00 0.35; Si(s) -0.06 -0.21 -2.08; Nb(s) 0.72 2.47 -1.10; Nb(s) -2.41 -1.18 -1.14; Si(s) 1.59 -1.78 -1.00; Si(s) 2.64 0.78 -0.31; Si(s) -1.74 1.36 -0.37; N(l) 2.91 -0.96 -0.23; N(l) 0.66 4.20 -0.13; N(l) -0.31 -4.92 -0.28"}, "notes_on_the_results": {"doubts": ["Si*, with the layer, moves an atom of the slab by about 0.98 Å, so it doesn't simply lie on the face as that was cut."]}, "run_times": ["a search for a fragment's layers with the learned potential PET-MAD (111 atoms): 4,624 s on 16 vCPUs (AMD EPYC).", "anneals by molecular dynamics, and relaxations with a learned potential, and not DFT (93 atoms): 80 s on one shared H100.", "relaxations with a learned potential, and not DFT, 2 runs (93 to 94 atoms): 1 to 2 s each on one shared H100.", "rev-vdW-DF2 relaxation of a slab in our DFT code, 10 runs (93 to 94 atoms): 53 to 173 s each on 16 vCPUs (AMD EPYC, Intel Xeon).", "rev-vdW-DF2 single point on a slab in our DFT code, with a search for lower electronic states, 5 runs (93 to 94 atoms): 28 to 463 s each on 16 vCPUs (AMD EPYC, Intel Xeon).", "a search for a fragment's poses with the learned potential PET-MAD (88 atoms): 60 s on 16 vCPUs (AMD EPYC).", "a search for a fragment's poses among spectators with the learned potential PET-MAD (94 atoms): 553 s on 16 vCPUs (AMD EPYC).", "r²SCAN+rVV10 single point on a slab in our DFT code, with a search for lower electronic states, 3 runs (93 to 94 atoms): 122 to 189 s each on 16 vCPUs (AMD EPYC, Intel Xeon).", "optB88-vdW single point on a slab in our DFT code, with a search for lower electronic states, 3 runs (93 to 94 atoms): 56 to 145 s each on 16 vCPUs (AMD EPYC, Intel Xeon).", "RPBE single point on a slab in our DFT code, with a search for lower electronic states, 3 runs (93 to 94 atoms): 39 to 50 s each on 16 vCPUs (AMD EPYC).", "rev-vdW-DF2 force constants of an adsorbate by finite differences in our DFT code (94 atoms): 346 s on 16 vCPUs (Intel Xeon)."]}